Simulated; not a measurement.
{"formula": "Mg2MnNbO6", "space_group": "P1", "property": "relaxed structure and formation energy", "method": {"name": "r²SCAN+U (U = 1.7 eV on Mn)", "program": "dft", "known_error": "On oxides and halides with a U in our tests, it missed measured formation enthalpies by 0.03 eV per atom and volumes by 1% on average. Its competing phases and elements may have used any of our builds. Put on one zero, their energies agreed within 0.13 meV per atom in nine of ten, but about one magnetic run in fifty ended in another state."}, "notes": ["A learned potential took the relaxation's first steps, and DFT finished it. No distortion of lower symmetry was looked for, except any that an order of spins or orbitals brings, so the crystal may be unstable against one.", "The hull is built from a list of measured and predicted phases of these elements, in the same method. Most of those were relaxed by a learned potential and then loosely by DFT, which in a few left the potential's cell as it was.", "The energies of the metals with a U, and of O₂, F₂ and Cl₂, each have a shift that is fitted to measured formation enthalpies.", "A label such as Mg1 counts that element's sites, in the structure's order.", "The formation energy is relative to hcp Mg, Mn's fitted energy, bcc Nb and O₂'s fitted energy.", "Our list of phases has no other structure of this formula, so none was compared.", "Its gap is called direct or indirect in the zone of the magnetic cell, which is twice as large as the crystal's primitive cell and folds its bands.", "In our tests on oxides, the gap in r²SCAN with a U missed measured ones by 0.5 eV on average, and was about as often too wide as too narrow.", "r²SCAN+U can choose the wrong magnetic order, or give one to a crystal that really has none."], "caution": "Some of these results are doubtful; see the notes after them.", "structure": {"cell": {"a": 5.053, "b": 5.159, "c": 5.419, "alpha": 62.55, "beta": 89.64, "gamma": 61.61}, "sites": [["Mg", "1a", 0, 0, 0], ["Mg", "1a", 0.5013, 0.0086, 0.4863], ["Mn", "1a", 0.7852, 0.4325, 0.3635], ["Nb", "1a", 0.2866, 0.4274, 0.8632], ["O", "1a", 0.0676, 0.5264, 0.1635], ["O", "1a", 0.2127, 0.8783, 0.6967], ["O", "1a", 0.3905, 0.9503, 0.156], ["O", "1a", 0.5785, 0.2543, 0.6592], ["O", "1a", 0.6883, 0.2482, 0.1701], ["O", "1a", 0.9133, 0.5272, 0.6502]], "relaxed_in": "r²SCAN+U (U = 1.7 eV on Mn)", "before_relaxation": {"source": "a calculated one from the Alexandria database", "space_group": "P1", "cell": {"a": 5.125, "b": 5.227, "c": 5.499, "alpha": 62.54, "beta": 89.61, "gamma": 61.55}, "sites": [["Mg", "1a", 0, 0, 0], ["Mg", "1a", 0.4993, 0.0109, 0.483], ["Mn", "1a", 0.7847, 0.433, 0.3622], ["Nb", "1a", 0.2854, 0.4285, 0.8608], ["O", "1a", 0.0692, 0.5269, 0.1632], ["O", "1a", 0.2113, 0.8809, 0.6946], ["O", "1a", 0.3903, 0.95, 0.1551], ["O", "1a", 0.5778, 0.2539, 0.6578], ["O", "1a", 0.6885, 0.2463, 0.1694], ["O", "1a", 0.9111, 0.529, 0.6494]]}}, "values": {"formation_energy_eV_per_atom": -2.778, "energy_above_hull_meV_per_atom": 48, "band_gap_eV": 1.49, "gap_is_direct": true, "least_direct_gap_eV": 1.49, "density_g_per_cm3": 4.58, "volume_Å3_per_atom": 10.61, "magnetic_order": "antiferromagnetic", "kind_of_order_is_decided_in_this_method": true, "net_moment_μB_per_formula_unit": 0.0, "dimensions_of_bonding": 3, "is_polar": true, "nearest_neighbours_Å": {"Mn–O": 1.9, "Nb–O": 1.9, "Mg–O": 2.0}, "neighbours": {"Mg1 and Mg2": "6 O at 2.00 to 2.30 Å [MgO₆ octahedron, uneven bonds, angles 72 to 109°]", "Mn": "6 O at 1.90 to 2.35 Å [MnO₆ octahedron, uneven bonds, angles 79 to 103°]", "Nb": "6 O at 1.90 to 2.14 Å [NbO₆ octahedron, uneven bonds, angles 79 to 101°]", "O1": "1 Mn at 1.90 Å, 2 Mg at 2.02 and 2.27 Å and 1 Nb at 2.08 Å", "O2 and O3": "1 Nb at 1.90 to 2.01 Å, 2 Mg at 2.00 to 2.13 Å and 1 Mn at 2.14 to 2.35 Å", "O4, O5 and O6": "1 Nb at 1.93 to 2.14 Å, 1 Mn at 1.90 to 2.02 Å and 2 Mg at 2.03 to 2.30 Å"}, "shortest_distances_of_other_pairs_Å": {"Mg–Nb": 2.89, "Mg–Mn": 2.95, "Mg–Mg": 3.64, "Mn–Nb": 3.69}, "lowest_mixture_of_other_formulas": [{"formula": "Mg4Nb2O9", "space_group": "P-3c1", "share_of_atoms": 0.5, "formation_energy_eV_per_atom": -3.09, "structure_is_from": "the Materials Project"}, {"formula": "MgMn2O4", "space_group": "I4_1/amd", "share_of_atoms": 0.35, "formation_energy_eV_per_atom": -2.335, "structure_is_from": "the Materials Project"}, {"formula": "MgNb2O6", "space_group": "Pbcn", "share_of_atoms": 0.15, "formation_energy_eV_per_atom": -3.091, "structure_is_from": "the Materials Project"}], "energy_above_that_mixture_meV_per_atom": 48}, "notes_on_the_results": {"notes": ["Through its 6 O, Mg1 shares a face with 1 Mn, edges with 3 Nb, and corners with 6 Mg (Mg–O–Mg 122 to 130°) and 3 Mn. Through its 6 O, Mg2 shares a face with 1 Nb, edges with 3 Mn, and corners with 6 Mg (Mg–O–Mg 122 to 130°) and 3 Nb. Through its 6 O, Mn shares a face with 1 Mg, edges with 3 Mg, and corners with 3 Mg and 6 Nb. Through its 6 O, Nb shares a face with 1 Mg, edges with 3 Mg, and corners with 3 Mg and 6 Mn.", "Occupations of the d shells' natural orbitals, out of 1 for each spin, with U = 1.7 eV on Mn: Mn, majority 1.00 × 2, 0.99, 0.98, 0.45 and minority 0.24, 0.14, 0.09, 0.07 × 2.", "The electrons with a U may settle in several states, and this is the lowest that a search found in this cell."]}, "run_times": {"relaxation_and_ground_state": ["The learned potential PET-OMat, first guess at the structure, which DFT may not use (10 atoms): 10 s on 4 vCPUs (AMD EPYC).", "r²SCAN+U single point, 15 runs (spin-polarised): from 11 s (20 atoms, 24 k-points, light settings) to 28 s (20 atoms, 30 k-points, light settings) on 4 vCPUs (AMD EPYC), summing to 4.7 min.", "r²SCAN+U single point, 4 runs (spin-polarised): from 21 s (40 atoms, 16 k-points, light settings) to 40 s (20 atoms, 192 k-points) on 16 vCPUs (AMD EPYC), summing to 1.9 min.", "r²SCAN+U search for the lowest filling of the orbitals, 2 runs (spin-polarised, light settings): 11 s (10 atoms, 3×3×3 k-mesh) and 13 s (20 atoms, 18 k-points) on 4 vCPUs (AMD EPYC).", "r²SCAN+U relaxation (10 atoms, 100 k-points, spin-polarised, 7 steps): 21 s on 16 vCPUs (AMD EPYC).", "r²SCAN+U single point with band energies, 2 runs (20 atoms, 192 k-points, spin-polarised): 57 s (bands at 7 k-points) and 83 s (bands at 132 k-points) on 16 vCPUs (AMD EPYC).", "Together these used 94 vCPU-minutes."]}}